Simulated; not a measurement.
{"formula": "Cu3MgO4", "space_group": "Pmm2", "property": "relaxed structure and formation energy", "method": {"name": "r²SCAN", "program": "dft", "known_error": "On oxides and halides in our tests, it missed measured formation enthalpies by 0.07 eV per atom and volumes by 1% on average. Its competing phases and elements may have used any of our builds. Put on one zero, their energies agreed within 0.13 meV per atom in nine of ten, but about one magnetic run in fifty ended in another state."}, "notes": ["A learned potential took the relaxation's first steps, and DFT finished it. No distortion of lower symmetry was looked for, except any that an order of spins or orbitals brings, so the crystal may be unstable against one.", "The hull is built from a list of measured and predicted phases of these elements, in the same method. Most of those were relaxed by a learned potential and then loosely by DFT, which in a few left the potential's cell as it was.", "In our tests the cohesive energies of 22 transition metals missed by 0.4 eV per atom on average, and a compound carries its elements' errors in proportion.", "A label such as Cu1 counts that element's sites, in the structure's order.", "The formation energy is relative to fcc Cu, hcp Mg and O₂ molecules.", "Our list of phases has no other structure of this formula, so none was compared.", "The relaxed crystal is itself among the listed phases, one from the Materials Project.", "Its gap is called direct or indirect in the zone of the magnetic cell, which is twice as large as the crystal's primitive cell and folds its bands.", "r²SCAN can choose the wrong magnetic order, or give one to a crystal that really has none."], "caution": "Some of these results are doubtful; see the notes after them.", "structure": {"cell": {"a": 3.965, "b": 18.828, "c": 3.207}, "sites": [["Cu", "1a", 0, 0, 0], ["Cu", "2g", 0, 0.1687, 0.2012], ["Cu", "2g", 0, 0.3317, 0.202], ["Cu", "2h", 0.5, 0.0825, 0.5499], ["Cu", "2h", 0.5, 0.4184, 0.5324], ["Mg", "1b", 0, 0.5, 0.9875], ["Mg", "2h", 0.5, 0.2504, 0.7472], ["O", "1c", 0.5, 0, 0.9068], ["O", "1d", 0.5, 0.5, 0.8886], ["O", "2g", 0, 0.0791, 0.4934], ["O", "2g", 0, 0.2504, 0.8449], ["O", "2g", 0, 0.4236, 0.4761], ["O", "2h", 0.5, 0.1732, 0.2627], ["O", "2h", 0.5, 0.3266, 0.2584]], "relaxed_in": "r²SCAN", "before_relaxation": {"source": "a calculated one from the Alexandria database", "space_group": "Pmm2", "cell": {"a": 4.047, "b": 18.929, "c": 3.243}, "sites": [["Cu", "1a", 0, 0, 0], ["Cu", "2g", 0, 0.1677, 0.1866], ["Cu", "2g", 0, 0.3318, 0.1879], ["Cu", "2h", 0.5, 0.0824, 0.5319], ["Cu", "2h", 0.5, 0.4182, 0.5081], ["Mg", "1b", 0, 0.5, 0.9632], ["Mg", "2h", 0.5, 0.2503, 0.7364], ["O", "1c", 0.5, 0, 0.8668], ["O", "1d", 0.5, 0.5, 0.8537], ["O", "2g", 0, 0.0784, 0.4761], ["O", "2g", 0, 0.25, 0.8421], ["O", "2g", 0, 0.4237, 0.455], ["O", "2h", 0.5, 0.1731, 0.2538], ["O", "2h", 0.5, 0.3262, 0.2424]]}}, "values": {"formation_energy_eV_per_atom": -1.265, "energy_above_hull_meV_per_atom": 56, "cohesive_energy_eV_per_atom": 4.36, "band_gap_eV": 0.1, "gap_is_direct": false, "least_direct_gap_eV": 0.14, "density_g_per_cm3": 5.8, "volume_Å3_per_atom": 9.98, "magnetic_order": "antiferromagnetic", "kind_of_order_is_decided_in_this_method": true, "net_moment_μB_per_formula_unit": 0.0, "dimensions_of_bonding": 3, "is_polar": true, "nearest_neighbours_Å": {"Cu–O": 1.91, "Mg–O": 2.01}, "neighbours": {"Cu1": "6 O (2 at 2.00, 2 at 2.17 and 2 at 2.20 Å) [CuO₆ octahedron, angles 84 to 96°]", "Cu2, Cu3, Cu4 and Cu5": "5 O (4 at 1.91 to 1.99 and 1 at 2.57 to 2.58 Å) [1 more O at 2.83 to 2.90 Å]", "Mg1 and Mg2": "6 O at 2.01 to 2.20 Å [MgO₆ octahedron, angles 82 to 97°]", "O1": "6 Cu (2 at 1.93, 2 at 2.00 and 2 at 2.58 Å)", "O2 and O4": "4 Cu (2 at 1.91 to 1.92 and 2 at 2.57 Å) and 2 Mg at 2.01 Å", "O3": "5 Cu at 1.93 to 2.20 Å", "O5, O6 and O7": "3 Cu at 1.94 to 1.99 Å and 2 Mg at 2.13 to 2.20 Å"}, "shortest_distances_of_other_pairs_Å": {"Cu–Cu": 2.78, "Cu–Mg": 2.9, "Mg–Mg": 3.21}, "lowest_mixture_of_other_formulas": [{"formula": "CuO", "space_group": "C2/c", "share_of_atoms": 0.75, "formation_energy_eV_per_atom": -0.771, "structure_is_from": "the Materials Project"}, {"formula": "MgO", "space_group": "Fm-3m", "share_of_atoms": 0.25, "formation_energy_eV_per_atom": -2.973, "structure_is_from": "the Materials Project"}], "energy_above_that_mixture_meV_per_atom": 56}, "notes_on_the_results": {"notes": ["Through its 5 to 6 O, each Cu shares edges with 3 to 10 Cu and 0 to 4 Mg, and corners with 6 to 8 Cu (Cu–O–Cu 89 to 169°) and 0 to 2 Mg. Through its 6 O, each Mg shares edges with 8 Cu and 2 Mg, and corners with 4 Cu and 2 Mg (Mg–O–Mg 162°).", "In its magnetic order, a distortion shifts atoms by up to 0.01 Å, which is averaged out in the structure that is given.", "Without a U, the gap in r²SCAN of a compound with moments on an open d shell can be several times too narrow."]}, "run_times": {"relaxation_and_ground_state": ["The learned potential PET-MAD, first guess at the structure, which DFT may not use (24 atoms): 23 s on 4 vCPUs (AMD EPYC).", "r²SCAN single point, 2 runs (24 atoms): 56 s (126 k-points, light settings) and 72 s (36 k-points, spin-polarised) on 4 vCPUs (AMD EPYC).", "r²SCAN single point, 61 runs (spin-polarised): from 29 s (24 atoms, 160 k-points, light settings) to 3.4 min (48 atoms, 192 k-points) on 16 vCPUs, summing to 60 min.", "r²SCAN relaxation, 4 runs (spin-polarised): from 99 s (24 atoms, 160 k-points, 7 steps) to 3.2 min (48 atoms, 96 k-points, 6 steps) on 16 vCPUs (AMD EPYC), summing to 9.6 min.", "r²SCAN single point with band energies, 2 runs (48 atoms, 192 k-points, spin-polarised): 3.2 min (bands at 20 k-points) and 6.8 min (bands at 178 k-points) on 16 vCPUs (AMD EPYC).", "Together these used 21 vCPU-hours."]}}